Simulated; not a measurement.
{"material": "amorphous Al₃₈Zr₃₆Hf₂₆ oxynitride with 27% N", "family": "amorphous high-κ oxides", "design": {"base": "Al", "second": "Hf", "second_percent": 26, "third": "Zr", "third_percent": 36, "fourth": null, "fourth_percent": 0, "nitrogen": 27}, "nominal_atomic_percent": {"Al": 14.65, "Hf": 10.02, "N": 16.59, "O": 44.87, "Zr": 13.87}, "method": "One cell of this glass, which learned potentials quenched from the melt and DFT then relaxed. One cell's values scatter about the glass's. Springs kept the hot anions from pairing. So fast a quench leaves more disorder than a real glass has, and the composition may really crystallise or unmix. VASP then calculated the cells in r²SCAN+rVV10 at one k-point, without spin. A cell counts as relaxed if no force is over 0.15 eV/Å. A learned potential proposes how the ions follow a strain or a field, and directions in which it slides are pinned. That can leave one cell's modulus a fifth too high. The moduli are Voigt's averages, an upper bound. Neighbours are counted within 1.32 times the cation's usual distance to its three nearest anions, and their means are over the cations. The mean bond length averages each kind of bond's median. The formation energy is from the elements' crystals and molecules, whose runs had their own cutoff and k-meshes, with no correction. The electrons' responses are plain r²SCAN's. The spectrum is of independent electrons on a finer mesh, with the empty bands raised by HSE06's shift. Tauc's line is fitted where α is 30,000 to 200,000 per cm, and no gap is given where it ends well below the cells' lowest transitions. The index is at 633 nm, from ε∞ in a finite field, with that spectrum's dispersion.", "check_against_measurements": {"summary": "Against measurements on dense films and bulk glasses of oxides and oxynitrides, this method's mean error, and its root-mean-square error in a change, were: density 1% low and 5% (45 cases); Young's modulus 18% low and 21% (29 cases); index 1% high and 3% (34 cases); dielectric constant κ 3% low and 37% (76 cases); Tauc gap 13% low and 23% (31 cases, and 1 with no value). Over amorphous materials of all sorts, they were 1% high and 2% for 50 bond lengths, and 1% high and 13% for 53 coordination numbers. No formation energy or thermal conductivity was compared.", "properties": {"density": {"bar": "met", "least_change_taken_as_resolved": "12%"}, "Young's modulus": {"bar": "missed, with an error in a change of 21% (23% among films), against a bar of 11% and 64% for predicting no change", "least_change_taken_as_resolved": "26%"}, "refractive index": {"bar": "missed, with an error in a change of 4.1% among films, against a bar of 3.5% and 19% for predicting no change", "least_change_taken_as_resolved": "7%"}, "dielectric constant κ": {"bar": "missed, with an error in a change of 37% (45% among films), against a bar of 15% and 90% for predicting no change", "least_change_taken_as_resolved": "57%"}, "Tauc gap": {"bar": "missed, with an error in a change of 23%, against a bar of 9% and 39% for predicting no change", "least_change_taken_as_resolved": "26%"}, "mean bond length": {"bar": "missed, with an error in a change of 2.7% among films, against a bar of 2% and 22% for predicting no change", "least_change_taken_as_resolved": "4%"}, "mean coordination number": {"bar": "missed, with an error in a change of 13% (15% among films), against a bar of 10% and 69% for predicting no change", "least_change_taken_as_resolved": "17%"}}}, "known_limit": "In the comparison with measurements, five of nine films with much La or Zr had a calculated κ of 1.6 to 1.8 times the measured one, though two of LaLuO₃ had a third too little. So a rise in κ that comes from adding either may not be real.", "atoms_in_the_cell": {"Al": 15, "Hf": 10, "N": 17, "O": 45, "Zr": 14}, "density_g_per_cm3": 5.82, "youngs_modulus_gpa": 118.744, "mean_coordination": 5.205, "mean_bond_length_angstrom": 2.016, "formation_energy_ev_per_atom": -2.905, "static_dielectric_constant": 16.695, "refractive_index": 2.166, "tauc_gap_ev": 3.938, "bulk_modulus_gpa": 101.668, "shear_modulus_gpa": 45.484, "electronic_dielectric_constant": 4.482, "hse06_gap_between_levels_at_gamma_ev": 3.874, "failures": [], "structure_from_the_learned_potential": {"cubic_cell_side_angstrom": 10.821, "positions_angstrom": {"Al": [[9.584, 5.959, 8.552], [1.632, 2.542, 7.576], [9.254, 1.467, 3.777], [4.029, 0.129, 8.459], [7.506, 6.753, 2.471], [3.823, 8.15, 8.884], [2.409, 4.172, 1.609], [7.623, 5.486, 10.344], [6.22, 7.693, 10.665], [1.331, 1.549, 2.861], [3.976, 6.492, 3.104], [0.553, 3.761, 10.014], [7.912, 9.689, 1.997], [6.165, 4.279, 4.037], [5.629, 4.261, 1.418]], "Hf": [[2.691, 7.564, 0.642], [10.287, 0.651, 8.101], [2.44, 5.343, 8.31], [1.534, 4.461, 4.842], [8.813, 3.291, 6.622], [10.583, 7.896, 2.11], [8.877, 4.054, 2.555], [5.853, 6.061, 7.407], [8.867, 8.974, 6.734], [6.243, 8.696, 4.79]], "N": [[6.161, 1.842, 9.327], [5.21, 0.52, 1.609], [2.493, 0.36, 3.646], [10.685, 10.409, 9.885], [10.284, 10.38, 6.405], [6.841, 3.306, 2.491], [9.663, 9.565, 1.463], [8.679, 2.917, 4.667], [4.538, 4.479, 8.076], [2.214, 3.441, 9.091], [7.961, 1.051, 0.392], [7.261, 9.127, 0.236], [2.431, 9.341, 5.845], [4.253, 7.268, 7.359], [7.306, 8.379, 3.154], [5.096, 10.347, 4.197], [4.499, 1.113, 7.012]], "O": [[1.169, 8.381, 3.369], [10.742, 2.645, 7.042], [2.655, 6.881, 9.526], [0.929, 4.19, 0.793], [2.522, 3.123, 6.125], [9.266, 6.373, 2.425], [7.168, 10.027, 6.101], [1.256, 1.165, 1.108], [3.988, 3.6, 0.909], [0.708, 7.564, 0.488], [5.063, 2.717, 4.394], [2.892, 5.881, 1.718], [8.541, 1.761, 8.071], [5.147, 5.219, 2.875], [2.74, 5.863, 4.242], [8.398, 10.039, 8.475], [8.582, 4.276, 0.584], [5.564, 10.093, 8.733], [8.957, 6.731, 10.213], [9.665, 7.714, 8.085], [6.197, 4.158, 10.54], [4.557, 8.112, 10.487], [0.312, 5.185, 8.925], [10.552, 4.997, 4.217], [5.874, 4.863, 5.722], [8.269, 4.602, 8.8], [4.701, 7.377, 4.607], [9.855, 2.315, 2.265], [7.962, 0.334, 3.207], [3.986, 8.06, 2.264], [10.201, 2.375, 9.988], [1.72, 5.848, 6.505], [7.386, 7.33, 6.105], [3.716, 1.082, 9.927], [2.542, 9.617, 0.794], [1.909, 3.269, 3.157], [9.305, 5.311, 6.681], [0.017, 0.731, 3.86], [6.677, 6.339, 0.974], [1.538, 0.907, 8.18], [7.565, 5.477, 3.783], [6.772, 2.544, 6.639], [2.916, 9.627, 8.828], [9.927, 8.101, 5.028], [6.536, 6.655, 9.234]], "Zr": [[0.687, 9.791, 4.793], [2.999, 7.402, 5.748], [4.451, 3.07, 9.733], [3.791, 10.098, 2.416], [1.855, 0.088, 10.231], [9.104, 6.297, 4.966], [7.953, 2.733, 9.982], [9.182, 8.801, 10.032], [4.839, 3.117, 6.421], [6.178, 1.395, 3.157], [3.591, 0.154, 5.344], [6.182, 0.147, 10.639], [9.962, 0.813, 0.712], [6.74, 0.681, 7.568]]}}, "structure_relaxed_by_dft": {"cubic_cell_side_angstrom": 10.808, "positions_angstrom": {"Al": [[9.584, 5.949, 8.53], [1.628, 2.526, 7.563], [9.241, 1.481, 3.786], [4.009, 0.105, 8.44], [7.463, 6.738, 2.482], [3.831, 8.125, 8.881], [2.401, 4.172, 1.607], [7.615, 5.463, 10.322], [6.211, 7.668, 10.66], [1.328, 1.568, 2.862], [3.96, 6.484, 3.108], [0.556, 3.736, 10.008], [7.899, 9.671, 2.014], [6.157, 4.27, 4.026], [5.63, 4.29, 1.401]], "Hf": [[2.676, 7.563, 0.645], [10.275, 0.651, 8.105], [2.429, 5.329, 8.305], [1.517, 4.459, 4.842], [8.796, 3.297, 6.634], [10.562, 7.863, 2.104], [8.897, 4.081, 2.55], [5.856, 6.06, 7.39], [8.858, 8.974, 6.72], [6.214, 8.696, 4.799]], "N": [[6.173, 1.822, 9.324], [5.212, 0.497, 1.596], [2.48, 0.371, 3.642], [10.683, 10.391, 9.893], [10.276, 10.38, 6.39], [6.844, 3.318, 2.471], [9.652, 9.546, 1.473], [8.684, 2.948, 4.666], [4.524, 4.479, 8.064], [2.222, 3.411, 9.089], [7.964, 1.017, 0.388], [7.277, 9.086, 0.244], [2.426, 9.356, 5.83], [4.257, 7.272, 7.342], [7.281, 8.374, 3.171], [5.07, 10.352, 4.206], [4.492, 1.143, 7.034]], "O": [[1.183, 8.351, 3.345], [10.724, 2.639, 7.048], [2.668, 6.855, 9.528], [0.906, 4.183, 0.805], [2.51, 3.102, 6.105], [9.223, 6.37, 2.395], [7.166, 10.024, 6.085], [1.261, 1.182, 1.116], [3.983, 3.617, 0.898], [0.687, 7.579, 0.461], [5.065, 2.723, 4.375], [2.869, 5.881, 1.724], [8.523, 1.754, 8.047], [5.144, 5.226, 2.872], [2.74, 5.844, 4.249], [8.416, 10.028, 8.456], [8.58, 4.267, 0.576], [5.556, 10.062, 8.696], [8.949, 6.697, 10.177], [9.666, 7.704, 8.063], [6.203, 4.141, 10.514], [4.554, 8.105, 10.491], [0.323, 5.157, 8.91], [10.536, 5.022, 4.185], [5.86, 4.867, 5.707], [8.255, 4.582, 8.762], [4.687, 7.368, 4.606], [9.836, 2.324, 2.266], [7.957, 0.35, 3.196], [3.983, 8.045, 2.267], [10.196, 2.349, 9.959], [1.71, 5.833, 6.498], [7.364, 7.318, 6.109], [3.735, 1.057, 9.919], [2.533, 9.609, 0.808], [1.917, 3.279, 3.156], [9.323, 5.314, 6.681], [0.018, 0.747, 3.851], [6.653, 6.302, 0.977], [1.546, 0.892, 8.167], [7.556, 5.468, 3.792], [6.758, 2.552, 6.621], [2.906, 9.592, 8.837], [9.91, 8.099, 5.02], [6.517, 6.634, 9.225]], "Zr": [[0.685, 9.783, 4.77], [2.983, 7.402, 5.747], [4.445, 3.05, 9.717], [3.785, 10.08, 2.426], [1.858, 0.09, 10.227], [9.079, 6.296, 4.972], [7.955, 2.714, 9.978], [9.194, 8.777, 10.008], [4.817, 3.133, 6.399], [6.175, 1.421, 3.117], [3.562, 0.204, 5.342], [6.174, 0.112, 10.618], [9.954, 0.786, 0.754], [6.726, 0.692, 7.543]]}}, "run_times": ["melt and quench on the learned potential PET-MAD-S 1.6 (with VASP's single points, to correct its pressure), 6 runs (99 to 101 atoms): 7,672 to 8,318 s each on 4 vCPUs (AMD EPYC).", "r²SCAN+rVV10 relaxation in VASP, 6 runs (99 to 101 atoms): 303 to 1,517 s each on 16 vCPUs (AMD EPYC, Intel Xeon).", "r²SCAN response to a field in VASP, 4 runs (99 to 101 atoms): 840 to 1,816 s each on 16 vCPUs (AMD EPYC, Intel Xeon).", "r²SCAN+rVV10 force constants in VASP, 4 runs (99 to 101 atoms): 629 to 792 s each on 16 vCPUs (AMD EPYC).", "r²SCAN+rVV10 elastic constants in VASP, 6 runs (99 to 101 atoms): 721 to 1,749 s each on 16 vCPUs (AMD EPYC).", "HSE06 levels in VASP, 4 runs (99 to 101 atoms): 220 to 236 s each on 16 vCPUs (AMD EPYC).", "r²SCAN optical spectrum in VASP, 4 runs (99 to 101 atoms): 484 to 923 s each on 16 vCPUs (AMD EPYC, Intel Xeon)."]}